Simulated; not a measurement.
{"material": "amorphous Lu₀.₆Sc₀.₄O₁.₅ on 4H-SiC", "family": "amorphous insulators on GaN and silicon carbide", "design": {"channel": "4H-SiC", "host": "Lu", "guest": "Sc", "share": 0.4, "nitrogen": 0}, "what": "one cell of amorphous Lu₀.₆Sc₀.₄O₁.₅", "formula": "Lu24Sc16O60", "method": "Quenched from the melt with the learned potential PET-MAD, which also gave the vibrations, and relaxed with its cell in r²SCAN (our DFT code). The gap with vibrations is from one snapshot, so its difference from the gap at rest is noisy. A gap is at Γ. It passes over one filled level for every 20 anions, and up to as many empty ones that are spread over fewer than ten atoms. The optical permittivity is from r²SCAN in VASP.", "check_against_measurements": {"summary": "Barriers for holes were compared with 18 photoemission values from three groups, mostly of simple oxides on GaN. A change of insulator within one group's values was 0.63 eV off, against 1.03 eV for predicting no change, but among the metal oxides alone it was hardly better than predicting no change. Barriers for electrons failed the same check (1.6 eV off, no better than no change), and oxynitrides, the interface's own dipole and the other properties are unchecked.", "properties": {"barrier for holes": {"bar": "missed, with an error in a change of 0.63 eV, where 0.5 was allowed and predicting no change gives 1.03", "least_change_taken_as_resolved": "0.65 eV"}}, "failed": {"barrier for electrons": "an error in a change of 1.63 eV, against a bar of 0.50 and 1.60 for predicting no change"}}, "known_limit": "Against 12 measured cases on GaN and SiC, ten of this method's conduction edges were within about 0.8 eV, as often high as low. MgO's was about 3 eV too low, and that of an oxide of Al and Ti 1.5 eV too high. So a change in the barrier for electrons between insulators was no better than predicting none.", "caveats": ["By our own rule, a cell is partly crystallised if its cations' strongest Bragg peak is over half a perfect crystal's. Glassy ones have 0.15 to 0.4 of it, and some lie between.", "The hybrid's gaps of these glasses can miss those of real films by about 2 eV either way. Silica's is 9.9 eV against a measured 8.9 (Afanas'ev and Stesmans, 2000), and MgO's barriers on GaN are 2.3 eV for holes and 0.1 for electrons, against a measured 1.2 and 2.8 (Supardan and colleagues, 2019)."], "quench_ps": 14.1, "partly_crystallised": false, "density_g_cm3": 7.1, "optical_permittivity_zz": 3.818, "gap_ev": {"r2scan": 4.059, "hse06": 5.133, "dielectric_dependent_pbe0": 5.981, "dielectric_dependent_pbe0_with_vibrations": 5.847}, "cations": {"Lu": {"anions_around": 6.208, "median_bond_angstrom": 2.226}, "Sc": {"anions_around": 5.625, "median_bond_angstrom": 2.094}}, "largest_force_left_ev_angstrom": 0.049, "structure_from_learned_potential": {"lattice_angstrom": [[11.093, 0.0, 0.0], [0.0, 11.093, 0.0], [0.0, 0.0, 11.093]], "sites_fractional": [["Lu", 0.9528, 0.6254, 0.34], ["Lu", 0.006, 0.6518, 0.771], ["Lu", 0.3942, 0.9954, 0.3929], ["Sc", 0.2697, 0.5569, 0.8411], ["Sc", 0.4891, 0.3415, 0.4512], ["O", 0.7927, 0.6949, 0.4602], ["O", 0.8293, 0.5157, 0.2405], ["Lu", 0.8417, 0.0872, 0.4031], ["O", 0.3844, 0.6112, 0.2294], ["O", 0.1432, 0.5192, 0.7073], ["O", 0.2479, 0.0522, 0.571], ["O", 0.8116, 0.9565, 0.7247], ["O", 0.5965, 0.8095, 0.7303], ["Lu", 0.1586, 0.9656, 0.7319], ["O", 0.8355, 0.1743, 0.9337], ["O", 0.8873, 0.5498, 0.9415], ["O", 0.1582, 0.3236, 0.3622], ["O", 0.6658, 0.4824, 0.0651], ["Sc", 0.5037, 0.7086, 0.8651], ["O", 0.9779, 0.9797, 0.0808], ["Sc", 0.3435, 0.0104, 0.9436], ["O", 0.4381, 0.1826, 0.364], ["Lu", 0.7571, 0.8049, 0.8371], ["O", 0.9511, 0.709, 0.1339], ["Lu", 0.3975, 0.1254, 0.6771], ["O", 0.3849, 0.6471, 0.9933], ["Sc", 0.7104, 0.3786, 0.2116], ["Lu", 0.4745, 0.2147, 0.1767], ["O", 0.4362, 0.3024, 0.616], ["O", 0.2627, 0.176, 0.8157], ["O", 0.1265, 0.6323, 0.9304], ["O", 0.77, 0.0013, 0.2383], ["O", 0.0742, 0.8066, 0.637], ["Sc", 0.6387, 0.1504, 0.9245], ["O", 0.767, 0.1759, 0.5582], ["Sc", 0.7836, 0.6212, 0.0887], ["Lu", 0.6535, 0.807, 0.3767], ["Sc", 0.3703, 0.7764, 0.1357], ["O", 0.0692, 0.2836, 0.5864], ["O", 0.7283, 0.7676, 0.2032], ["Lu", 0.8492, 0.1467, 0.1282], ["O", 0.3551, 0.3592, 0.123], ["O", 0.9003, 0.3688, 0.7589], ["O", 0.9585, 0.4617, 0.4551], ["O", 0.1821, 0.9338, 0.9209], ["Lu", 0.0837, 0.8008, 0.0144], ["Lu", 0.886, 0.8455, 0.5684], ["Lu", 0.1367, 0.8523, 0.4489], ["O", 0.9963, 0.0102, 0.5002], ["O", 0.6548, 0.7293, 0.9861], ["Lu", 0.0749, 0.2765, 0.7747], ["O", 0.089, 0.4992, 0.2012], ["O", 0.3467, 0.4605, 0.4436], ["Lu", 0.6733, 0.6241, 0.609], ["O", 0.1471, 0.3791, 0.9352], ["O", 0.6617, 0.2155, 0.1175], ["O", 0.4629, 0.159, 0.9827], ["O", 0.9161, 0.34, 0.0879], ["O", 0.5956, 0.5755, 0.7833], ["Sc", 0.6739, 0.0385, 0.6322], ["Lu", 0.4766, 0.5002, 0.0727], ["Sc", 0.1423, 0.0351, 0.1725], ["O", 0.0071, 0.1446, 0.2682], ["O", 0.0273, 0.0932, 0.78], ["O", 0.7248, 0.9679, 0.97], ["O", 0.358, 0.9513, 0.7672], ["Lu", 0.3652, 0.6493, 0.4164], ["Sc", 0.8888, 0.8667, 0.2037], ["Lu", 0.1441, 0.4556, 0.5233], ["Sc", 0.8157, 0.3701, 0.9207], ["O", 0.9687, 0.822, 0.3581], ["O", 0.2126, 0.8493, 0.1559], ["O", 0.5032, 0.9971, 0.5525], ["O", 0.5356, 0.7024, 0.4946], ["O", 0.542, 0.3846, 0.271], ["O", 0.835, 0.693, 0.6956], ["O", 0.4587, 0.8814, 0.011], ["O", 0.8093, 0.2646, 0.3196], ["O", 0.6561, 0.3212, 0.8683], ["Lu", 0.8394, 0.3501, 0.5771], ["Lu", 0.127, 0.1482, 0.4556], ["Lu", 0.4315, 0.8322, 0.6368], ["Sc", 0.9078, 0.0161, 0.8802], ["O", 0.1591, 0.6364, 0.419], ["O", 0.4945, 0.8764, 0.2593], ["O", 0.2082, 0.009, 0.3383], ["O", 0.951, 0.822, 0.8741], ["O", 0.3978, 0.4244, 0.8867], ["O", 0.363, 0.6798, 0.746], ["Lu", 0.5407, 0.3981, 0.7488], ["Lu", 0.2608, 0.4473, 0.2621], ["O", 0.3246, 0.8265, 0.473], ["Lu", 0.9803, 0.3507, 0.2794], ["Sc", 0.6268, 0.8814, 0.0923], ["Sc", 0.3009, 0.2772, 0.9603], ["Sc", 0.0383, 0.4915, 0.0291], ["O", 0.5757, 0.1149, 0.7595], ["O", 0.7385, 0.9398, 0.4824], ["O", 0.657, 0.4326, 0.5724], ["O", 0.2655, 0.1264, 0.0885]]}, "structure_after_r2scan": {"lattice_angstrom": [[11.029, 0.174, 0.122], [0.174, 11.106, -0.098], [0.122, -0.098, 11.229]], "sites_fractional": [["Lu", 0.9601, 0.6302, 0.3421], ["Lu", 0.9736, 0.5766, 0.7862], ["Lu", 0.3957, 0.9947, 0.3945], ["Sc", 0.2711, 0.5528, 0.828], ["Sc", 0.4719, 0.3306, 0.4407], ["O", 0.7951, 0.6997, 0.4729], ["O", 0.8314, 0.526, 0.2479], ["Lu", 0.8463, 0.091, 0.4034], ["O", 0.3647, 0.6254, 0.2457], ["O", 0.1439, 0.4916, 0.7069], ["O", 0.2565, 0.0676, 0.5644], ["O", 0.8016, 0.9591, 0.7284], ["O", 0.5974, 0.7883, 0.7328], ["Lu", 0.1635, 0.9745, 0.7205], ["O", 0.8324, 0.1783, 0.933], ["O", 0.883, 0.5423, 0.9544], ["O", 0.1701, 0.3253, 0.3566], ["O", 0.681, 0.4787, 0.0758], ["Sc", 0.4925, 0.7138, 0.8721], ["O", 0.9786, 0.9807, 0.0791], ["Sc", 0.336, 0.9996, 0.9454], ["O", 0.4293, 0.1787, 0.3516], ["Lu", 0.7527, 0.8096, 0.8462], ["O", 0.9547, 0.7058, 0.1269], ["Lu", 0.3974, 0.1308, 0.6786], ["O", 0.3836, 0.6277, 0.9915], ["Sc", 0.7173, 0.3843, 0.2272], ["Lu", 0.487, 0.2188, 0.1743], ["O", 0.439, 0.3002, 0.6078], ["O", 0.2563, 0.1775, 0.8107], ["O", 0.1174, 0.6183, 0.9208], ["O", 0.7773, 0.0115, 0.2409], ["O", 0.0778, 0.8341, 0.6237], ["Sc", 0.6369, 0.1476, 0.9275], ["O", 0.7689, 0.1805, 0.5631], ["Sc", 0.7821, 0.6258, 0.1004], ["Lu", 0.659, 0.8106, 0.3858], ["Sc", 0.3638, 0.7628, 0.1334], ["O", 0.0574, 0.2864, 0.5778], ["O", 0.7291, 0.7764, 0.2075], ["Lu", 0.8569, 0.145, 0.124], ["O", 0.3762, 0.3631, 0.1034], ["O", 0.9015, 0.3915, 0.7647], ["O", 0.9651, 0.471, 0.4529], ["O", 0.178, 0.9272, 0.9017], ["Lu", 0.0812, 0.7974, 0.9957], ["Lu", 0.8888, 0.8451, 0.5812], ["Lu", 0.1336, 0.8574, 0.4425], ["O", 0.0014, 0.0207, 0.491], ["O", 0.6544, 0.729, 0.992], ["Lu", 0.078, 0.2806, 0.7668], ["O", 0.0973, 0.5004, 0.2053], ["O", 0.3418, 0.4621, 0.4398], ["Lu", 0.6751, 0.6287, 0.6194], ["O", 0.1315, 0.3692, 0.9425], ["O", 0.6723, 0.223, 0.125], ["O", 0.4672, 0.1352, 0.9954], ["O", 0.9098, 0.3395, 0.1014], ["O", 0.5742, 0.5548, 0.815], ["Sc", 0.6767, 0.05, 0.6294], ["Lu", 0.5091, 0.471, 0.9931], ["Sc", 0.1393, 0.0317, 0.1696], ["O", 0.0081, 0.1492, 0.2652], ["O", 0.0233, 0.099, 0.7713], ["O", 0.7113, 0.9728, 0.9733], ["O", 0.3701, 0.9585, 0.7686], ["Lu", 0.362, 0.6516, 0.4267], ["Sc", 0.8903, 0.8679, 0.1996], ["Lu", 0.1474, 0.4567, 0.5153], ["Sc", 0.807, 0.3706, 0.9426], ["O", 0.9663, 0.826, 0.3517], ["O", 0.2092, 0.8513, 0.1354], ["O", 0.5094, 0.9981, 0.5547], ["O", 0.5385, 0.703, 0.498], ["O", 0.547, 0.3788, 0.2855], ["O", 0.8384, 0.6874, 0.7067], ["O", 0.4512, 0.8644, 0.0064], ["O", 0.8186, 0.2864, 0.3533], ["O", 0.6364, 0.3309, 0.9013], ["Lu", 0.8506, 0.35, 0.563], ["Lu", 0.1324, 0.1526, 0.4481], ["Lu", 0.4368, 0.8325, 0.6372], ["Sc", 0.9094, 0.0178, 0.8723], ["O", 0.1539, 0.644, 0.4291], ["O", 0.4961, 0.8793, 0.2572], ["O", 0.2133, 0.0061, 0.3308], ["O", 0.9367, 0.8326, 0.8824], ["O", 0.3842, 0.402, 0.856], ["O", 0.3585, 0.6861, 0.7462], ["Lu", 0.5581, 0.372, 0.7347], ["Lu", 0.2785, 0.4518, 0.2493], ["O", 0.3239, 0.8331, 0.4804], ["Lu", 0.9887, 0.3514, 0.2821], ["Sc", 0.6155, 0.8808, 0.0967], ["Sc", 0.2885, 0.2731, 0.9604], ["Sc", 0.0387, 0.4958, 0.041], ["O", 0.5803, 0.1507, 0.7555], ["O", 0.7462, 0.9447, 0.486], ["O", 0.6751, 0.4393, 0.5933], ["O", 0.2434, 0.1257, 0.069]]}, "run_times": ["r²SCAN and HSE06 on the channel's crystal in our DFT code (8 atoms): 8 s on 16 vCPUs (Intel Xeon).", "melt, quench and vibrations of the glass with PET-MAD, 6 runs (100 atoms): 1,513 to 2,542 s each on 4 vCPUs (AMD EPYC).", "r²SCAN relaxation of the glass in our DFT code, 6 runs (100 atoms): 186 to 622 s each on 16 vCPUs (AMD EPYC, Intel Xeon).", "levels of the glass in our DFT code, once with HSE06 and twice with dielectric-dependent PBE0, 6 runs (100 atoms): 403 to 623 s each on 16 vCPUs (AMD EPYC).", "melt and quench of the insulator on the channel with PET-MAD, 10 runs (275 atoms): 1,389 to 2,913 s each on 16 vCPUs (AMD EPYC).", "r²SCAN relaxation of the stack in our DFT code, 10 runs (371 atoms): 199 to 428 s each on 16 vCPUs (AMD EPYC, Intel Xeon)."]}